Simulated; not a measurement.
{"formula": "TiNi3", "space_group": "P6_3/mmc", "property": "optical response and colour of a metal", "method": {"name": "r²SCAN", "program": "dft", "known_error": "In our tests on 21 metals, its reflectance near 633 nm missed the measured one by 4 percentage points in the median, but by 19 to 28 in copper, TiN and AuAl₂, and in an earlier test by 38 in VN."}, "notes": ["The spectrum is that of independent particles, without local fields or spin–orbit coupling. The free electrons' damping isn't calculated, but taken as 0.1 eV. The transitions between bands are smeared by 0.1 eV, and their lifetimes, which would smooth peaks and dips, are left out.", "A reflectance is a flat surface's at normal incidence, and the colour is that of its mirror reflection in daylight. They and ε are means over polarisations. The film is free-standing and has that mean ε, and the sunlight is AM1.5G. The sphere is far smaller than the wavelength, and a value for a range is a mean over photon energy. The dip is the lowest clear local minimum from 390 to 750 nm, and its place is only rough.", "The lowest plasmon is taken as the first energy at which ε₁ rises through zero with an ε₂ under 2, or under 5 if that zero is sharp. The strongest peak of energy loss can lie far higher. Over 8 eV ε₁ often grazes zero, so the plasmon can be many eV wide, and another zero could have counted. Its energy hasn't been tested against measurement.", "The remaining notes are on the crystal's structure and ground state.", "A crystal with this formula and space group has been made, but this one began from another, predicted structure, and needn't have the same arrangement of atoms."], "values": {"unscreened_plasma_energy_of_free_electrons_eV": 2.26, "least_unscreened_plasma_energy_over_polarisations_eV": 2.08, "polarisation_of_plasmon_and_onset": "along c", "lowest_plasmon_eV": 11.5, "interband_onset_eV": null, "reflectance_percent": {"450 nm": 63, "550 nm": 64, "633 nm": 63, "650 nm": 62}, "permittivity_at_633_nm": {"ε1": 13, "ε2": 45}, "dip_in_reflectance": {"wavelength_nm": 670, "reflectance_percent": 62}, "interband_ε2": {"0.5 eV": 22, "0.75 eV": 30, "1 eV": 35, "1.25 eV": 56, "1.5 eV": 50, "2 eV": 47, "3 eV": 25, "5 eV": 8.7}, "colour_CIELAB": {"L*": 84, "a*": 0, "b*": 0, "C*": 0}, "sunlight_absorbed_by_an_opaque_piece_percent": 37, "daylight_through_a_10_nm_film_percent": 9, "width_of_hyperbolic_range_eV": 0.0, "absorption_of_a_small_sphere_in_water_um2_per_um3": {"400 to 700 nm": 7.9, "700 to 1350 nm": 2.2}, "mean_interband_ε2_from_800_to_2500_nm": 41}, "structure": {"cell": {"a": 5.054, "c": 4.121}, "sites": [["Ti", "2c", "1/3", "2/3", 0.25], ["Ni", "6h", 0.8383, 0.6766, 0.25]], "relaxed_in": "r²SCAN", "starting_structure": "a calculated one from the Alexandria database"}, "ground_state": {"method": "r²SCAN", "program": "dft", "energy_above_hull_meV_per_atom": 15, "magnetic_order": "none"}, "notes_on_the_results": {"notes": ["The free electrons' plasma energy is 2.26 eV (2.1 across c and 2.6 along c). The plasmon is given for light polarised along c, where the crystal conducts best. That polarisation's ε₁ first rises through zero at 0.36 eV, but with an ε₂ of 43 that is too damped to count as a plasmon. The lowest zero that is sharp, or has little loss, is the plasmon at 11.50 eV.", "Up to 8 eV, the mean ε₂ of the transitions between bands has local peaks of 60 at 1.4 eV, 48 at 2.0 eV and 4.4 at 7.4 eV. For light polarised along c, the ε₂ of the transitions between bands is already over 1 at 0.3 eV, the lowest energy that is looked at, so no onset is given. A clear window, in which it stays under 1 just above the plasmon, is looked for only where the plasmon lies under 5 eV.", "At 633 nm, by axis, ε is 20 + 53i across c and −0.98 + 28i along c. Depending on the polarisation, it reflects 65% across c and 60% along c, a contrast of 5 points.", "The absorption of a small sphere of it in water has no strong, clear peak between 0.5 and 5 eV, but rises to 59 μm² per μm³ by 5 eV. The sphere's plasmon needs ε₁ near −3.5 and a small ε₂.", "From 1.43 eV to 2.12 eV, ε₁ is negative for one polarisation and positive for another, and that is the widest of several such stretches. But to count as hyperbolic it has to be larger in size than ε₂ in both, and no such range is 0.05 eV wide. Within that stretch it comes nearest at 1.64 eV, where ε is 23 + 41i across c and −16 + 39i along c.", "The remaining notes are on the crystal's structure and ground state.", "The crystal lies 15 meV per atom above another structure of this formula, a measured one (COD 1010452) in space group P6_3/mmc too but with its atoms arranged differently."]}, "run_times": {"this_property": ["r²SCAN single point with independent-particle optics (8 atoms, 891 k-points, 137 bands, k·p interpolation between the k-points): 2.2 min on 4 vCPUs (AMD EPYC)."]}}